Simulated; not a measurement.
{"formula": "Hf4ZnGa11", "space_group": "P4mm", "property": "optical response and colour of a metal", "method": {"name": "r²SCAN", "program": "dft", "known_error": "In our tests on 21 metals, its reflectance near 633 nm missed the measured one by 4 percentage points in the median, but by 19 to 28 in copper, TiN and AuAl₂, and in an earlier test by 38 in VN."}, "notes": ["The spectrum is that of independent particles, without local fields or spin–orbit coupling. The free electrons' damping isn't calculated, but taken as 0.1 eV. The transitions between bands are smeared by 0.1 eV, and their lifetimes, which would smooth peaks and dips, are left out.", "A reflectance is a flat surface's at normal incidence, and the colour is that of its mirror reflection in daylight. They and ε are means over polarisations. The film is free-standing and has that mean ε, and the sunlight is AM1.5G. The sphere is far smaller than the wavelength, and a value for a range is a mean over photon energy.", "The lowest plasmon is taken as the first energy at which ε₁ rises through zero with an ε₂ under 2, or under 5 if that zero is sharp. The strongest peak of energy loss can lie far higher. Over 8 eV ε₁ often grazes zero, so the plasmon can be many eV wide, and another zero could have counted. Its energy hasn't been tested against measurement."], "values": {"unscreened_plasma_energy_of_free_electrons_eV": 4.63, "least_unscreened_plasma_energy_over_polarisations_eV": 3.21, "polarisation_of_plasmon_and_onset": "across c", "lowest_plasmon_eV": 15.14, "interband_onset_eV": null, "reflectance_percent": {"450 nm": 61, "550 nm": 61, "633 nm": 60, "650 nm": 59}, "permittivity_at_633_nm": {"ε1": 9.3, "ε2": 37}, "interband_ε2": {"0.5 eV": 33, "0.75 eV": 26, "1 eV": 27, "1.25 eV": 31, "1.5 eV": 31, "2 eV": 36, "3 eV": 24, "5 eV": 11}, "colour_CIELAB": {"L*": 82, "a*": 0, "b*": -1, "C*": 1}, "sunlight_absorbed_by_an_opaque_piece_percent": 40, "daylight_through_a_10_nm_film_percent": 11, "width_of_hyperbolic_range_eV": 0.0, "absorption_of_a_small_sphere_in_water_um2_per_um3": {"400 to 700 nm": 8.3, "700 to 1350 nm": 3.6}, "mean_interband_ε2_from_800_to_2500_nm": 29}, "structure": {"cell": {"a": 3.931, "c": 17.22}, "sites": [["Hf", "1a", 0, 0, 0], ["Hf", "1a", 0, 0, 0.2375], ["Hf", "1b", 0.5, 0.5, 0.5018], ["Hf", "1b", 0.5, 0.5, 0.7364], ["Zn", "1a", 0, 0, 0.741], ["Ga", "1a", 0, 0, 0.499], ["Ga", "1b", 0.5, 0.5, 0.2397], ["Ga", "1b", 0.5, 0.5, 0.9885], ["Ga", "2c", 0.5, 0, 0.1177], ["Ga", "2c", 0.5, 0, 0.3695], ["Ga", "2c", 0.5, 0, 0.6217], ["Ga", "2c", 0.5, 0, 0.8633]], "relaxed_in": "r²SCAN", "starting_structure": "a calculated one from the Materials Project"}, "ground_state": {"method": "r²SCAN", "program": "dft", "energy_above_hull_meV_per_atom": 13, "magnetic_order": "none"}, "notes_on_the_results": {"notes": ["The free electrons' plasma energy is 4.63 eV (5.2 across c and 3.2 along c). The plasmon is given for light polarised across c, where the crystal conducts best. That polarisation's ε₁ first rises through zero at 0.92 eV, but with an ε₂ of 23 that is too damped to count as a plasmon. The lowest zero that is sharp, or has little loss, is the plasmon at 15.14 eV.", "Up to 8 eV, the mean ε₂ of the transitions between bands has a local peak of 36 at 2.0 eV. For light polarised across c, the ε₂ of the transitions between bands is already over 1 at 0.3 eV, the lowest energy that is looked at, so no onset is given. A clear window, in which it stays under 1 just above the plasmon, is looked for only where the plasmon lies under 5 eV.", "The absorption of a small sphere of it in water has no strong, clear peak between 0.5 and 5 eV, but rises to 46 μm² per μm³ by 5 eV. The sphere's plasmon needs ε₁ near −3.5 and a small ε₂.", "From 0.51 eV to 0.91 eV, ε₁ is negative for one polarisation and positive for another, and that is the widest of several such stretches. But to count as hyperbolic it has to be larger in size than ε₂ in both, and no such range is 0.05 eV wide. Within that stretch it comes nearest at 0.82 eV, where ε is −9.6 + 23i across c and 16 + 40i along c."]}, "run_times": {"this_property": ["r²SCAN single point with independent-particle optics (16 atoms, 256 k-points, 128-point k-mesh for the optics, 232 bands, k·p interpolation between the k-points): 3.9 min on 4 vCPUs (Intel Xeon)."]}}